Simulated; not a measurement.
{"formula": "Ti3ICl7", "space_group": "Cm", "property": "electric field gradients and quadrupole couplings", "method": {"name": "r²SCAN+U+rVV10 (U = 1.4 eV on Ti)", "program": "dft", "known_error": "In our tests on 74 crystals, none a known magnet or with a U, 83 quadrupole couplings lay typically 10% from the measured ones, but small ones can be far off, and in four salts with nearly degenerate d orbitals Fe's Mössbauer splittings were mostly 1.6 to 3 times too large."}, "notes": ["The gradients are for atoms at rest. Vzz is the tensor's principal value of largest size. A coupling is the size of eQVzz/h, for the isotope's tabulated quadrupole moment Q (Stone, IAEA, INDC(NDS)-0833, 2021). A site's number counts its element's sites in the structure's order.", "Spin–orbit coupling is left out, which can move the gradients at and beside I. In our tests it moved some heavy elements' by next to nothing, and Bi's in Bi₂Se₃ by over half.", "The gradients are those of the magnetic state, whose order, uneven filling of the orbitals or slight distortion can give a site a gradient or an asymmetry that the structure's symmetry forbids. Where it makes a site's atoms differ, the largest is given. An NQR line leaves out the hyperfine field of that order, which would split it.", "The remaining notes are on the crystal's structure and ground state.", "In our tests on five chlorides and bromides, the gap in r²SCAN with a U was up to 1.5 eV too narrow.", "r²SCAN+U+rVV10 can choose the wrong magnetic order, or give one to a crystal that really has none.", "A U can give moments to a compound with one d electron that really has none, as it does the metal SrVO₃, and VO₂, whose ions really pair.", "With a U, an order of the d orbitals can distort a crystal far more than it really does."], "caution": "Some of these results are doubtful; see the notes after them.", "values": {"sites": {"Ti1": {"Vzz_1e21_V_per_m2": 6.76, "asymmetry": 0.91, "isotope": "49Ti", "quadrupole_coupling_size_MHz": 40.4, "highest_NQR_line_MHz": 7.88}, "Ti2": {"Vzz_1e21_V_per_m2": 3.93, "asymmetry": 0.47, "isotope": "49Ti", "quadrupole_coupling_size_MHz": 23.5, "highest_NQR_line_MHz": 4.92}, "I": {"Vzz_1e21_V_per_m2": 6.73, "asymmetry": 0.33, "isotope": "127I", "quadrupole_coupling_size_MHz": 112, "highest_NQR_line_MHz": 32.9}, "Cl1": {"Vzz_1e21_V_per_m2": -2.76, "asymmetry": 0.25, "Vzz_axis": "at 72° to its shortest bond (to Ti)", "isotope": "35Cl", "quadrupole_coupling_size_MHz": 5.44, "highest_NQR_line_MHz": 2.75}, "Cl2": {"Vzz_1e21_V_per_m2": -7.48, "asymmetry": 0.49, "Vzz_axis": "at 89° to its shortest bond (to Ti)", "isotope": "35Cl", "quadrupole_coupling_size_MHz": 14.8, "highest_NQR_line_MHz": 7.69}, "Cl3": {"Vzz_1e21_V_per_m2": -7.19, "asymmetry": 0.23, "Vzz_axis": "at 89° to its shortest bond (to Ti)", "isotope": "35Cl", "quadrupole_coupling_size_MHz": 14.2, "highest_NQR_line_MHz": 7.17}, "Cl4": {"Vzz_1e21_V_per_m2": -7.38, "asymmetry": 0.5, "Vzz_axis": "at 87° to its shortest bond (to Ti)", "isotope": "35Cl", "quadrupole_coupling_size_MHz": 14.6, "highest_NQR_line_MHz": 7.58}, "Cl5": {"Vzz_1e21_V_per_m2": -7.64, "asymmetry": 0.48, "Vzz_axis": "at 87° to its shortest bond (to Ti)", "isotope": "35Cl", "quadrupole_coupling_size_MHz": 15.1, "highest_NQR_line_MHz": 7.83}}}, "structure": {"cell": {"a": 12.702, "b": 7.12, "c": 6.293, "beta": 91.22}, "sites": [["Ti", "2a", 0, 0, 0], ["Ti", "4b", 0.2436, 0.2627, 0.9936], ["I", "2a", 0.8368, 0, 0.3008], ["Cl", "2a", 0.1569, 0, 0.7618], ["Cl", "2a", 0.3144, 0, 0.204], ["Cl", "2a", 0.6643, 0, 0.7643], ["Cl", "4b", 0.0824, 0.2457, 0.2074], ["Cl", "4b", 0.4096, 0.2604, 0.7911]], "relaxed_in": "r²SCAN+U+rVV10 (U = 1.4 eV on Ti)", "starting_structure": "a calculated one from the Alexandria database"}, "ground_state": {"method": "r²SCAN+U+rVV10", "program": "dft", "energy_above_hull_meV_per_atom": 21, "magnetic_order": "ferrimagnetic", "kind_of_order_is_decided_in_this_method": false}, "notes_on_the_results": {"notes": ["By Löwdin's projections, Cl2's p orbital along the axis of Vzz holds 1.91 electrons, and the two across it 1.79 each on average; Cl4's p orbital along the axis of Vzz holds 1.89 electrons, and the two across it 1.79 each on average; Cl5's p orbital along the axis of Vzz holds 1.90 electrons, and the two across it 1.79 each on average. These counts move charge from anions to cations, so they compare only between sites with like neighbours, and to about 0.03 electron. In our tests an imbalance of under 0.2 electron followed the gradient poorly.", "Where the asymmetry is near 1, Vzz's sign and axis say little.", "The remaining notes are on the crystal's structure and ground state.", "The crystal's relaxation moved far from the starting structure.", "The crystal's relaxation began in space group P3m1 with 11 atoms in the primitive cell, and didn't keep that symmetry.", "The magnetic order is undecided, since the lowest states are too close to rank with confidence.", "Against the structure on which the magnetic orders were first compared, the lowest one's relaxation strains the crystal by up to 2.0% and shifts atoms by up to 0.12 Å.", "The electrons with a U may settle in several states, and this is the lowest that a search found in this cell."]}, "run_times": {"this_property": ["r²SCAN+U+rVV10 single point with electric field gradients (11 atoms, 180 k-points, spin-polarised): 33 s on 16 vCPUs (AMD EPYC).", "r²SCAN+U+rVV10 single point (11 atoms, 180 k-points, spin-polarised): 57 s on 16 vCPUs (Intel Xeon).", "Together these used 24 vCPU-minutes."]}}